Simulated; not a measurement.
{"formula": "Th2ScB6C3", "space_group": "P6/mmm", "property": "orbital make-up of the electronic states", "method": {"name": "r²SCAN, with Löwdin's projections of the states", "program": "our DFT code", "known_error": "In our tests on 61 crystals, our DFT code and VASP agreed within 0.05 eV on a centre and 1 point on a share nine times in ten, but another choice of orbitals often changes a share by 10 to 60% of itself, and typically moves a centre by 0.1 eV, or by 0.3 for an early metal's d and 0.7 for a metal's p."}, "notes": ["Our DFT code projects the states on free atoms' orbitals, made orthogonal by Löwdin's method, and our own script averages over energy, so counts and shares are approximate.", "A shell's centre is the mean energy of the middle 80% of its filled states, over all its element's atoms, and its marks are the means around their 10% and 90% points. Its count includes its share of the bonds, so a formally empty shell has one too.", "Energies are from the Fermi level, and states are counted down to −12 eV, or −17 for Th 6d, Sc 3d, B 2p and C 2p. A shell may have gaps between its marks, so its centre is a mean and needn't be a level. Weight in a distant band can pull a mark far out, and the centre too.", "Densities of states are of both spins, and are converged to about 5%, except beside narrow peaks and in dips. Those at the Fermi level are averaged over about 0.1 eV, so beside a steep edge they take in its tail.", "The rest of the states lies in shells that aren't named, such as most elements' outer s, or in no orbital, as between the atoms. Most metals' empty p shells aren't projected on, so their neighbours' counts and shares take in part of that weight.", "The d shells of Th and Sc are wide enough to take in part of the neighbours' states, so their weight in the filled states and at the Fermi level can be too high.", "The f shell of Th is empty in the free atom, so its count is mixed in from other states, and its weight in the filled states and at the Fermi level depends much on the projection.", "These states are calculated without spin–orbit coupling, which would split Th 5f and Th 6d."], "structure": {"cell": {"a": 6.61, "c": 3.603}, "sites": [["Th", "2c", "1/3", "2/3", 0], ["Sc", "1a", 0, 0, 0], ["B", "6k", 0.2717, 0, 0.5], ["C", "3g", 0.5, 0, 0.5]], "relaxed_in": "r²SCAN", "starting_structure": "a calculated one from the Materials Project"}, "values": {"filled_shells": {"Th 6d": {"electrons_per_atom": 2.2, "centre_eV": -4.37, "lower_mark_eV": null, "upper_mark_eV": -1.1}, "Th 5f": {"electrons_per_atom": 0.7, "centre_eV": -2.17, "lower_mark_eV": -6.4, "upper_mark_eV": -0.3}, "Sc 3d": {"electrons_per_atom": 1.7, "centre_eV": -2.98, "lower_mark_eV": -7.9, "upper_mark_eV": -0.5}, "B 2p": {"electrons_per_atom": 2.4, "centre_eV": -4.78, "lower_mark_eV": -9.9, "upper_mark_eV": -1.4}, "C 2p": {"electrons_per_atom": 3.2, "centre_eV": -4.83, "lower_mark_eV": -9.5, "upper_mark_eV": -1.5}}, "states_at_the_fermi_level_per_eV_per_atom": 0.23, "mean_states_per_eV_per_atom_in_ranges_from_the_fermi_level": {"−1.5 to 0 eV": 0.24, "−0.3 to 0 eV": 0.21, "0 to 0.3 eV": 0.25, "0 to 1.5 eV": 0.28}, "shares_at_the_fermi_level_percent": {"B 2p": 23, "C 2p": 21, "Th 5f": 19, "Sc 3d": 18, "Th 6d": 13, "the rest": 7}, "states_at_the_fermi_level_per_eV_per_atom_of_its_element": {"Th 6d": 0.17, "Th 5f": 0.26, "Sc 3d": 0.49, "B 2p": 0.1, "C 2p": 0.19}}, "ground_state": {"method": "r²SCAN", "program": "our DFT code", "energy_above_hull_meV_per_atom": 0, "magnetic_order": "none"}, "notes_on_the_results": {"notes": ["Part of Th 6d lies far down, among the s bands, which pull its lower mark down to −12.2 eV, so that isn't given as a value.", "Within 1.5 eV of the Fermi level the density of states, per eV and atom and averaged over about 0.1 eV, is highest (0.34) at +0.85 eV. Within 1.5 eV of the Fermi level it is lowest (0.18) at −0.85 eV."]}, "run_times": {"this_property": ["Our DFT code, r²SCAN single point with density of states (12 atoms, 360 k-points, 2,592-point k-mesh for the density of states): 15 s on 16 vCPUs (Intel Xeon)."]}}